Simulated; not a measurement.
{"defect": "a dangling bond on Si, backed by three Si (a model of the Pb1 centre)", "passivant": "H", "place": "0.6 Å into the Si from interface 2, Si(001) under nitrided SiO₂", "stack": "nitrided SiO₂ on Si(001)", "series": ["one dangling bond's passivants (at H136, a dangling bond on Si, backed by three Si (a model of the Pb1 centre)) in a stack of nitrided SiO₂ on Si(001), by the passivant", "H on the dangling bonds in a stack of nitrided SiO₂ on Si(001)"], "model": "The clean cell has 262 atoms and is 12.2 × 12.2 Å in the plane. It repeats 18 Å of Si and 12 Å of amorphous SiO₂, with no vacuum. In the plane the Si has r²SCAN's lattice constant (a = 5.444 Å). The film is one small, fully bonded network of about 2.3 g/cm³, which stands in for the glass. It has six N atoms near interface 1 and three near interface 2, but its band edges and permittivity are taken as the pure oxide's. The channel's atoms with one, two and three bonds to O or N number 4, 4 and 2 at interface 1, and 4, 6 and 1 at interface 2. The cell is one of 48 networks that were annealed by switching bonds under a model of springs, with five H atoms on chosen sorts of site. The learned potential PET-MAD relaxed the lowest, and r²SCAN chose among eight for a low energy, a clean gap, a small field in the channel and a usual density. The cell was aged until 47 anneals and pushes with PET-MAD proposed nothing that r²SCAN put 0.01 eV lower. r²SCAN then relaxed its atoms and its period. A real interface has many local structures, and this is only one.", "method": "Plane-wave PAW DFT in our DFT code, with waves that fade out about a cutoff of 510 eV and end at 561, the one k-point (¼, ¼, ¼) and 0.01 eV of Gaussian smearing. The meta-GGA r²SCAN and the screened hybrid HSE06 each relaxed all the atoms, at a fixed lattice. The learned potential PET-MAD, which knows no charge, relaxed 11 starts of the bare defect and 12 with the passivant, and proposed their forms. Rough neutral single points, and then the relaxed states' orbitals, suggested which charges could be stable with the Fermi level between about -1.6 and 2.7 eV on HSE06's scale below. No charge past ±4 was tried, nor past ±2 in a cell that differs from the clean one only by an O atom or an added H. r²SCAN relaxed the likeliest forms, and any that were built by rule, with the charge +1, 0 or −1 when bare and 0 with the passivant. In each charge that the passivated one held, it also relaxed any new form among the lowest two that another learned potential found from those forms and 32 or more distortions. HSE06 relaxed the lowest of them, and further starts. Each charge's lowest state was then solved again with a free spin and a search for lower electronic states. A charge counts only if it stays at the defect, and its periodic images are removed by this study's own solution of Komsa and Pasquarello's model for layered dielectrics. The single points are only of the charges that HSE06 holds. So small a cell can't show a shallow level. A layer's band edges are calculated apart, in the same functional on a k-mesh, and lined up by the potential at its inner atoms. They are the bulk material's, and lack a thin layer's confinement, though a monolayer's are those of the lone sheet. A crystal's have r²SCAN's shift from spin–orbit coupling, which nothing else has, and a glass's lie in the tails of its bands. No energy has vibrations or temperature.", "known_errors": "Against 10 measured activation energies of H₂'s reaction with dangling bonds and of the H's loss, with zero-point terms, HSE06 was 0.35 eV off on average (16% of their size). That missed our marks, but beat predicting no change between like cases. The others' mean misses were: HISS 0.36 eV (17%), r²SCAN 0.39 eV (18%). At the Si and Ge of a channel, its barriers counted from H₂ in the gas were on average 0.33 eV too low (21%), and its energies to free an H atom 0.48 eV too high (18%). Some of the measured barriers count from H₂ dissolved in the oxide, which could move that first error by 0.1 eV (6%) either way. Those are all in Si, SiGe, SiC or SiO₂, and no other material's, passivant's or step's energy was checked. r²SCAN's anharmonic X–H stretches were on average 2.6% from 12 measured ones, some of them on free surfaces. That failed our check, as it did no better between like cases than predicting no change. Against 10 measured levels of dangling bonds at Si and SiC under SiO₂, HSE06 was 0.58 eV off on average (28% of the gap). That failed our check, as it did no better between like cases than predicting no change. On Si its +1/0 levels were on average 0.31 eV too low (28%), and its 0/−1 levels 0.13 eV too high (12%). On SiC those of a C adatom over a second-layer C, which may not be the measured centre, were 2.01 eV too high (62%). Against 46 measured levels of main-group defects in bulk crystals, placed in the middle of such stacks' channels, HSE06 gave a value for 43, and was 0.13 eV off on average (7% of the gap). That missed our marks, but beat predicting no change between like cases. Against 24 measured levels of transition metals placed likewise, HSE06 was 0.18 eV off on average (13% of the gap). That passed our check. Against 9 measured levels in insulators, which are less surely assigned, HSE06 gave a value for 7, and was 0.54 eV off on average (8% of the insulator's calculated gap), mostly too low. That missed our marks, but beat predicting no change between like cases. Against 36 measured valence offsets at insulators, HSE06 was 0.73 eV off on average (36% of their size), mostly too low. That missed our marks, but beat predicting no change between like cases. HSE06's isotropic hyperfine couplings were a median of 22% from 9 measured ones. That missed our marks, but beat predicting no change between like cases. A 4×4 k-mesh moved r²SCAN's formation energies of seven defects by up to 0.03 eV (about 1%) in a stack on Si that is 12 Å wide, and a Si vacancy's by 0.18 eV (about 5%) in one of 11 Å. The search for forms had one round unless the method says two, and it can miss a lower one, above all in a glass. After one round, a harder search put some charge over 0.1 eV lower in r²SCAN in 18 of 70 random defects, by 0.55 eV on average (19% of those formation energies) and up to 1.3. After two, a third round did so in 8 of 50 others, by 0.47 eV on average (23% of those formation energies) and up to 1.0. A state with fewer than two unpaired electrons had our DFT code's light search for lower electronic states, and its standard one lowered none of 180 such states. In 139 defects, VASP's r²SCAN levels on the same structures differed by 0.02 eV on average (0.8% of the first layer's HSE06 gap). In 73 cases drawn at random, a wider search from another seed found a passivated form over 0.1 eV lower in r²SCAN for 21, by up to 3.44 eV (74% of its binding energy). In 69 cases, VASP's r²SCAN binding energy on the same structures differed by 0.03 eV on average (0.5%).", "notes": ["The passivated site is the clean stack's own, which was built round this H.", "In each charge the search preferred forms in which the passivant stays as a cap on that atom. One with other bonds can be lower.", "The lone interstitial: In HSE06's charge +1 it brings the new bonds Si70–H263 and Si72–H263. In HSE06's charge −1 it brings the new bond Si72–H263.", "Bare: At a level outside the gap of Si, one of the two charges would in time give its carrier to those bands. It stays at the defect here, since this thin cell's gap is wider or its own atoms hold it.", "With the passivant: No other charge was run, as no form had an orbital at the defect that could take one in that range. This cell can't show a shallow level.", "With the passivant: The defect may have further levels in its own layer's wider gap, since a charge whose orbital lies in the bands of Si can't be kept on it here."], "conventions": "Edges, levels and orbitals count from each functional's own valence edge of Si, where that layer comes nearest to the bare defect, though a lone interstitial inside that layer counts from the edge at its own place. A built-in field makes that edge vary with depth, which moves any energy that changes the charge. A binding energy is what it takes to remove the passivant, and a reaction energy is negative where passivation gives energy off. An energy at an edge or at mid-gap has the Fermi level there in Si, and each defect in its lowest held charge. Atoms keep their numbers in the clean stack, added ones follow those, and z runs across the layers. Each near atom is at its periodic image nearest the defect, so a bond may cross the cell's edge. An IAO charge is an atom's charge in our DFT code's intrinsic atomic orbitals.", "band_edges_eV": {"HSE06": {"Si": {"valence": 0.0, "conduction": 1.13}, "amorphous SiO₂": {"valence": -3.77, "conduction": 3.7}}, "HISS": {"Si": {"valence": 0.0, "conduction": 1.41}, "amorphous SiO₂": {"valence": -4.27, "conduction": 4.27}}, "TASK": {"Si": {"valence": 0.0, "conduction": 1.0}, "amorphous SiO₂": {"valence": -3.57, "conduction": 4.93}}, "r²SCAN": {"Si": {"valence": 0.0, "conduction": 0.76}, "amorphous SiO₂": {"valence": -3.19, "conduction": 3.17}}, "G₀W₀ from HSE06, in the bulk crystal, on HSE06's scale, with no like correction to the defect's levels": {"known_error": "G₀W₀'s edges aren't shown to be better than the hybrids'. It has no vertex terms or vibrations, its gap of Si is 1.41 eV, or 26% over the 1.12 measured at room temperature, and a start from r²SCAN made seven crystals' gaps 6 to 15% narrower.", "Si": {"valence": -0.55, "conduction": 0.86}}}, "binding_energy_eV": {"against a free H atom": {"with both in charge 0": {"HSE06": 3.5, "HISS": 3.56, "r²SCAN": 3.52}, "at the valence edge": {"HSE06": 3.5, "HISS": 3.56, "r²SCAN": 3.52}, "at mid-gap": {"HSE06": 3.5, "HISS": 3.56, "r²SCAN": 3.52}, "at the conduction edge": {"HSE06": 3.26, "HISS": 3.39, "r²SCAN": 3.38}}, "against interstitial H, as found at one place 8.6 Å into the Si": {"at the valence edge, where HSE06 gives that the charge +1": {"HSE06": 2.11, "r²SCAN": 2.25}, "at mid-gap, where HSE06 gives that the charge +1": {"HSE06": 2.67, "r²SCAN": 2.63}, "at the conduction edge, where HSE06 gives that the charge −1": {"HSE06": 2.32, "r²SCAN": 2.5}}}, "reaction_energy_at_mid-gap_eV": {"exchanging atoms with H₂ molecules": {"HSE06": -1.24, "HISS": -1.3, "r²SCAN": -1.18}}, "effect on the gap of Si": {"bare, it has a deep level in the gap; with the passivant, it is neutral across the gap": ["HSE06", "HISS", "r²SCAN"]}, "lowest_held_charges_as_the_Fermi_level_rises_through_that_gap": {"bare": {"HSE06": ["0", "−1"], "HISS": ["0", "−1"], "TASK": ["0", "−1"], "r²SCAN": ["0", "−1"]}, "passivated": {"HSE06": ["0"], "HISS": ["0"], "r²SCAN": ["0"]}}, "charge_transition_levels_eV": {"bare": {"+1/0": {"HSE06": -0.12, "HISS": -0.02, "TASK": -0.48, "r²SCAN": -0.37}, "0/−1": {"HSE06": 0.88, "HISS": 1.24, "TASK": 0.64, "r²SCAN": 0.63}}, "passivated": "No deep level was found."}, "agreement_of_the_functionals": {"spread_of_the_binding_energy_at_mid-gap": "0.06 eV, or 2% of HSE06's binding energy", "all_give_the_reaction_with_the_elements_one_sign": true, "all_give_one_effect_on_the_gap": true}, "bare_at_mid-gap_in_HSE06": [{"charge": "0", "net_spin_moment_mu_B": 1, "atoms": [{"atom": "Si5", "bonds_angstrom": {"Si15": 2.314, "Si14": 2.317, "Si1": 2.349}, "bond_angles_degrees": [107.1, 110.4, 111.0], "iao_charge": -0.1, "iao_charge_in_the_clean_stack": 0.0}], "largest_move_of_a_host_atom_angstrom": {"within 5 Å": 0.07, "beyond": 0.01}, "hirshfeld_spins": {"Si5": 0.61}, "hyperfine_couplings_MHz": [{"atom": "Si5", "isotope": "Si-29", "isotropic": -315.8, "principal_values": [-460.3, -244.2, -242.9]}, {"atom": "Si22", "isotope": "Si-29", "isotropic": -32.7, "principal_values": [-41.9, -29.0, -27.1]}, {"atom": "Si24", "isotope": "Si-29", "isotropic": -28.8, "principal_values": [-39.9, -23.8, -22.7]}, {"atom": "Si1", "isotope": "Si-29", "isotropic": -5.1, "principal_values": [-10.9, -3.1, -1.3]}], "localised_orbitals": [{"eV": -0.37, "spin": "up", "filling": 1.0, "share_on_the_near_atoms": 0.5, "largest_shares": {"Si5": 0.24, "Si24": 0.04, "Si15": 0.04, "Si14": 0.04}}, {"eV": 1.25, "spin": "down", "filling": 0.0, "share_on_the_near_atoms": 0.73, "largest_shares": {"Si5": 0.41}}], "included_correction_for_periodic_images_eV": 0.0}], "passivated_in_HSE06": [{"charge": "0", "net_spin_moment_mu_B": 0, "atoms": [{"atom": "Si5", "bonds_angstrom": {"H136": 1.485, "Si15": 2.332, "Si14": 2.336, "Si1": 2.357}, "bond_angles_degrees": [105.8, 108.6, 109.0, 109.5, 110.2, 113.4], "iao_charge": 0.0, "iao_charge_in_the_clean_stack": 0.0}, {"atom": "H136", "bonds_angstrom": {"Si5": 1.485}, "iao_charge": -0.06, "iao_charge_in_the_clean_stack": -0.06}], "distances_across_the_defect_angstrom": {"Si5–H136": 1.49}, "largest_move_of_a_host_atom_angstrom": {"within 5 Å": 0.0, "beyond": 0.0}, "included_correction_for_periodic_images_eV": 0.0, "near_atoms_angstrom": {"Si5": [-0.45, -0.1, 0.58], "H136": [0.45, 0.1, -0.58], "Si15": [0.38, -1.82, 1.92], "Si1": [-2.57, -0.83, -0.15], "Si14": [-0.72, 1.81, 1.89], "O251": [-2.32, -1.29, -1.71], "O232": [-0.38, 2.43, -2.02], "O258": [3.3, 1.26, -0.71], "O134": [-3.74, 0.27, 0.16], "Si4": [1.31, -3.56, 0.68], "O135": [-3.19, -2.08, 0.67], "O188": [2.74, -2.89, 0.34], "O239": [2.07, 1.84, -2.94], "Si175": [0.6, 2.34, -3.3], "Si26": [2.26, -1.16, 3.22], "Si22": [-2.64, 1.28, 3.14], "Si24": [-1.39, -2.51, 3.27], "Si179": [3.49, 1.48, -2.28], "O247": [-0.13, 1.27, -4.27]}}], "hydrogen's_vibrations_in_r²SCAN": {"charge": "0", "stretches_with_only_that_bond's_atoms_moving_per_cm": [{"bond": "Si5–H136", "length_angstrom": 1.487, "with_H": {"harmonic": 2194, "anharmonic_fundamental": 2126}, "with_D": {"harmonic": 1579, "anharmonic_fundamental": 1543}}], "harmonic_modes_of_its_H_with_all_other_atoms_held_per_cm": [604, 622, 2159], "their_zero_point_energy_eV": {"H": 0.21, "D": 0.148}}, "run_times": ["r²SCAN relaxation in our DFT code, 41 runs (261 to 263 atoms): 54 to 622 s each on 16 vCPUs (AMD EPYC, AMD EPYC 9755, AMD EPYC 9R45, Intel Xeon, Intel Xeon 6975P-C, Intel Xeon Platinum 8259CL, Intel Xeon Platinum 8375C).", "search of the defect's forms with the learned potential PET-MAD, 4 runs (261 to 263 atoms): 219 to 409 s each on 16 vCPUs (AMD EPYC, Intel Xeon).", "r²SCAN single point with a search for lower states in our DFT code, 8 runs (261 to 263 atoms): 115 to 527 s each on 16 vCPUs (AMD EPYC, AMD EPYC 9755, Intel Xeon 6975P-C).", "r²SCAN rough single points on the proposed forms in our DFT code, 7 runs (261 to 263 atoms): 28 to 316 s each on 16 vCPUs (AMD EPYC, Intel Xeon).", "HSE06 relaxation in our DFT code, 4 runs (261 to 262 atoms): 18 to 23 s each on one H200.", "HSE06 single point with a search for lower states in our DFT code, 4 runs (261 to 262 atoms): 33 to 40 s each on one H200.", "HISS single point with a search for lower states in our DFT code, 4 runs (261 to 262 atoms): 59 to 74 s each on one H200.", "TASK single point with a search for lower states in our DFT code, 4 runs (261 to 262 atoms): 135 to 201 s each on 16 vCPUs (AMD EPYC).", "relaxations with a learned potential, and not DFT, 7 runs (262 to 263 atoms): 6 to 13 s each on one shared H100.", "HSE06 relaxation in our DFT code, 5 runs (262 to 263 atoms): 474 to 1,017 s each on 16 vCPUs (AMD EPYC 9755, Intel Xeon, Intel Xeon 6975P-C).", "HSE06 single point with a search for lower states in our DFT code, 4 runs (262 to 263 atoms): 646 to 1,244 s each on 32 vCPUs (AMD EPYC, Intel Xeon).", "HISS single point with a search for lower states in our DFT code (262 atoms): 1,226 s on 32 vCPUs (AMD EPYC 9755).", "r²SCAN displacements of hydrogen in our DFT code (262 atoms): 679 s on 16 vCPUs (AMD EPYC 9755)."]}